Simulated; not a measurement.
{"formula": "Pt2RhO6", "space_group": "C2/m", "property": "Bader charges", "method": {"name": "r²SCAN+rVV10, with Bader's analysis of the density", "program": "our DFT code", "known_error": "In our tests on over 100 crystals, our DFT code's and VASP's mean charges of an element differed by 0.01 e in the median, and by about 0.3 e at most, in perchlorates, where our DFT code's match a calculation with all the electrons."}, "notes": ["A Bader charge is not an oxidation state: in a salt it's usually smaller, and in an alloy it also counts how the atoms share the space.", "Our own script averages the atoms' charges, and gives any maximum of the density on a bond between two like atoms of a non-metal or metalloid to those atoms.", "The values leave out spin–orbit coupling.", "The remaining notes are on the crystal's structure and ground state.", "Without a U, the gap in r²SCAN+rVV10 of a compound with moments on an open d shell can be several times too narrow.", "The magnetic orders were compared without spin–orbit coupling, which is strong on Rh, and can change which is lowest.", "r²SCAN+rVV10 can choose the wrong magnetic order, or give one to a crystal that really has none."], "structure": {"cell": {"a": 12.315, "b": 3.095, "c": 5.501, "beta": 92.63}, "sites": [["Pt", "4i", 0.3335, 0, 0.6685], ["Rh", "2a", 0, 0, 0], ["O", "4i", 0.1604, 0, 0.0968], ["O", "4i", 0.1724, 0, 0.5687], ["O", "4i", 0.4914, 0, 0.7695]], "relaxed_in": "r²SCAN+rVV10", "starting_structure": "a calculated one from the Alexandria database"}, "values": {"mean_charges_e": {"Pt": 1.63, "Rh": 1.59, "O": -0.81}, "mean_basin_volumes_Å3": {"Pt": 12.9, "Rh": 11.6, "O": 11.2}}, "ground_state": {"method": "r²SCAN+rVV10", "program": "our DFT code", "energy_above_hull_meV_per_atom": 129, "magnetic_order": "antiferromagnetic"}, "run_times": {"this_property": ["Our DFT code, r²SCAN+rVV10 single point with Bader charges (18 atoms, 486 k-points, spin-polarised): 1.8 min on 16 vCPUs (AMD EPYC)."]}}